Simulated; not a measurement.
{"formula": "Zn2AsCl", "space_group": "I-42d", "property": "relaxed structure and formation energy", "method": {"name": "r²SCAN", "program": "dft", "known_error": "On compounds other than oxides and halides in our tests, it missed measured formation enthalpies by 0.06 eV per atom and volumes by 1.6% on average. Its competing phases and elements may have used any of our builds. Put on one zero, their energies agreed within 0.13 meV per atom in nine of ten, but about one magnetic run in fifty ended in another state."}, "notes": ["A learned potential took the relaxation's first steps, and DFT finished it. No distortion of lower symmetry was looked for, except any that an order of spins or orbitals brings, so the crystal may be unstable against one.", "The hull is built from a list of measured and predicted phases of these elements, in the same method. Most of those were relaxed by a learned potential and then loosely by DFT, which in a few left the potential's cell as it was.", "The formation energy is relative to hcp Zn, black As (not its usual form) and Cl₂ molecules.", "Our list of phases has no other structure of this formula, so none was compared.", "The gap in r²SCAN is typically 20 to 30% too narrow, by our tests."], "structure": {"cell": {"a": 5.624, "c": 11.784}, "sites": [["Zn", "8d", 0.2109, 0.25, 0.125], ["As", "4a", 0, 0, 0], ["Cl", "4b", 0, 0, 0.5]], "relaxed_in": "r²SCAN", "before_relaxation": {"source": "a calculated one from the Alexandria database", "space_group": "I-42d", "cell": {"a": 5.722, "c": 11.947}, "sites": [["Zn", "8d", 0.2094, 0.25, 0.125], ["As", "4a", 0, 0, 0], ["Cl", "4b", 0, 0, 0.5]]}}, "values": {"formation_energy_eV_per_atom": -0.62, "energy_above_hull_meV_per_atom": 36, "cohesive_energy_eV_per_atom": 2.4, "band_gap_eV": 1.77, "gap_is_direct": false, "least_direct_gap_eV": 1.9, "density_g_per_cm3": 4.3, "volume_Å3_per_atom": 23.29, "magnetic_order": "none", "dimensions_of_bonding": 3, "is_polar": false, "nearest_neighbours_Å": {"Zn–As": 2.36, "Zn–Cl": 2.61}, "neighbours": {"Zn": "2 As at 2.36 Å (120° apart) and 2 Cl at 2.61 Å [ZnAs₂Cl₂ tetrahedron, uneven bonds, angles 103 to 120°]", "As": "4 Zn at 2.36 Å", "Cl": "4 Zn at 2.61 Å"}, "shortest_distances_of_other_pairs_Å": {"Zn–Zn": 3.68}, "lowest_mixture_of_other_formulas": [{"formula": "Zn3As2", "space_group": "I4_1/acd", "share_of_atoms": 0.625, "formation_energy_eV_per_atom": -0.221, "structure_is_from": "the Materials Project"}, {"formula": "ZnCl2", "space_group": "I-42d", "share_of_atoms": 0.375, "formation_energy_eV_per_atom": -1.381, "structure_is_from": "the Materials Project"}], "energy_above_that_mixture_meV_per_atom": 36}, "notes_on_the_results": {"notes": ["Through its 2 As and 2 Cl, Zn shares corners with 12 Zn (Zn–As/Cl–Zn 103 to 113°).", "No moments survive from a start with parallel spins.", "The band gap is indirect, from a point near k = (0.39, 0.39, 0) to Γ. The least direct gap lies at Γ. Here k is in the reciprocal axes of the conventional cell."]}, "run_times": {"relaxation_and_ground_state": ["The learned potential PET-MAD, first guess at the structure, which DFT may not use (8 atoms): 11 s on 4 vCPUs (Intel Xeon).", "r²SCAN single point, 2 runs (8 atoms): 12 s (75 k-points, spin-polarised) and 13 s (200 k-points) on 4 vCPUs (Intel Xeon).", "r²SCAN relaxation (8 atoms, 75 k-points, 4 steps): 10 s on 4 vCPUs (Intel Xeon).", "r²SCAN single point with band energies, 2 runs (8 atoms, 75 k-points): 8 s (bands at 12 k-points) and 19 s (bands at 39 k-points) on 4 vCPUs (Intel Xeon).", "Together these used 4.9 vCPU-minutes."]}}